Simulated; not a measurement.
{"formula": "Ba2MgSi2O7", "space_group": "C2/c", "property": "point defect", "of": {"defect": "Mg vacancy"}, "method": {"name": "HSE06 supercell at one k-point, with the atoms held where r²SCAN left them after a search in PBEsol, and corrected for its size", "program": "VASP 6.6.1, with our DFT code for the band gap and the permittivities, and pydefect 0.10.1 for the correction", "known_error": "This sort of defect wasn't checked systematically, but donors' levels deeper than 0.1 eV were 0.3 eV from measured ones on average, and anion vacancies' 0.5 eV; it binds localised holes less deeply than our study in r²SCAN, by up to 2 eV in the widest gaps."}, "notes": ["Charges from +2 to −2 were calculated, in a supercell of 72 atoms whose images lie 9.6 Å apart. There, at one mean-value k-point, away from Γ, VASP relaxed 37 defect structures with PBEsol, and then, with r²SCAN, the best at each charge that the defect held. A relaxation stops, often at its first step in the second functional, once it is predicted to gain under 4 meV more in the first or 8 meV in the second, and that gain is counted. One that runs out of steps may have up to 50 meV left. The size correction (after Kumagai and Oba) uses a static permittivity of 7.3 to 9.7 by axis.", "Only the nearest neighbours are listed, so longer bonds may be left out.", "The remaining notes are on the crystal's structure and ground state.", "The gap in r²SCAN is typically 20 to 30% too narrow, by our tests."], "caution": "Some of these results are doubtful; see the notes after them.", "values": {"host_band_gap_eV": 6.25, "stable_charges": null, "transition_levels": [{"charges": "+2/0", "above_valence_band_eV": null, "below_conduction_band_eV": null}, {"charges": "0/-2", "above_valence_band_eV": null, "below_conduction_band_eV": null}]}, "structure": {"cell": {"a": 8.429, "b": 10.739, "c": 8.463, "beta": 110.77}, "sites": [["Ba", "8f", 0.2264, 0.0437, 0.4742], ["Mg", "4e", 0, 0.7417, 0.25], ["Si", "8f", 0.1145, 0.2835, 0.1367], ["O", "4e", 0, 0.3343, 0.25], ["O", "8f", 0.0291, 0.3523, 0.9551], ["O", "8f", 0.1105, 0.1337, 0.132], ["O", "8f", 0.1983, 0.1567, 0.7673]], "relaxed_in": "r²SCAN", "starting_structure": "a calculated one from the Materials Project"}, "ground_state": {"method": "r²SCAN", "program": "our DFT code", "energy_above_hull_meV_per_atom": 0, "magnetic_order": "none"}, "notes_on_the_results": {"notes": ["VASP then ran HSE06 on five of the defect's structures and on the perfect cell, with the atoms held. Those are the states that were stable in r²SCAN or might become so, and the hybrid hasn't tested any other charge. The valence-band top is the perfect cell's highest level, moved by r²SCAN's step from its k-point to the true top, and the gap of 6.3 eV is HSE06's by our DFT code.", "The study in r²SCAN has these doubts. The closed shell at a charge of 0 came out unstable beside a stable open one, from whose structure it wasn't started. So a lower form or spin of it may have been missed, and its energy and levels aren't settled. By this method a hole also traps itself in the perfect crystal, by 0.79 eV, so no more than the rest of its depth binds it to the defect. The hybrid ran only on its structures, so a level beside a charge of 0 isn't settled here either.", "As the Fermi level rises through the gap, the defect's charge seems to go from +2 to 0, then −2. (+2/0) isn't settled, and came out 1.31 eV above the valence-band top and 4.95 eV below the conduction-band bottom. It takes more than one electron at once (negative U), and there the charge +1 lies 0.14 eV higher. (0/−2) isn't settled, and came out 1.86 eV above the valence-band top and 4.40 eV below the conduction-band bottom. It takes more than one electron at once (negative U), and there the charge −1 lies 0.11 eV higher.", "Counting from the valence-band top, the study from r²SCAN's energies, in the same gap, has (+2/+1) at 1.11 eV; (+1/−1) unsettled at 1.19 eV; (−1/−2) at 2.60 eV. That study's energy at a charge of −1 isn't plain r²SCAN's, whose self-interaction tends to spread a carrier. The trapped hole's energy is taken from its orbital, as calculated in the same structure without that carrier. Not all of that study's levels are settled.", "At a charge of −2, its 4 nearest O (at first 1.95 Å away) move about 0.25 Å outwards. At a charge of 0, its 4 nearest O (at first 1.95 Å away) move by up to 0.2 Å outwards and 0.3 Å inwards, and two O have formed a bond of 1.49 Å. At a charge of +2, one O atom nearby moves 1.2 Å, and then has 1 O at 1.50 Å and 1 Si at 1.76 Å, while 5 other O atoms move 0.8 to 1.2 Å, and 4 atoms have between them formed 2 O–O bonds of 1.50 Å.", "At a charge of +2, HSE06 leaves a force of 0.9 eV/Å, net of any in the perfect cell, on an atom, so that state might gain up to some tenths of an eV by relaxing. With self-interaction taken out, the study in r²SCAN traps a hole 2.60 eV from the valence-band top, at a charge of −1. Methods can differ by half an eV or more on such a carrier, even on one structure.", "At a charge of +1 and 0 at least one starting structure didn't settle, or rearranged the whole cell, and is left out. At a charge of 0 or above, the vacancy's holes can bond the anions around it in many ways. So further starting structures brought those anions together, or moved one towards the empty site. The most promising new structures, if any, were also relaxed in r²SCAN, and count where it finds them clearly lower. A still lower one isn't ruled out.", "HSE06 often makes so wide a gap too narrow, by a few tenths of an eV or, in the widest, by over 2 eV, so levels may lie further from one edge or both than is given, and one just inside the true gap may be missed.", "Another form of this crystal is 1 meV per atom lower, so this one may be unstable to a distortion that this supercell can't hold."]}, "run_times": {"this_property": ["Our DFT code, r²SCAN single point (24 atoms, 30 k-points): 12 s on 4 vCPUs (AMD EPYC).", "Our DFT code, HSE06 single point with band energies (24 atoms, 18 k-points, bands at 1 k-point): 72 s on 16 vCPUs (AMD EPYC).", "Our DFT code, r²SCAN single point with band energies (24 atoms, 63 k-points, bands at 4 k-points): 9 s on 16 vCPUs (AMD EPYC).", "Our DFT code, r²SCAN DFPT Γ-point phonons, permittivity and Born charges with their ground state (24 atoms, 30 k-points, further k-points of its own for the field's response): 49 s on 16 vCPUs (AMD EPYC).", "pydefect, finite-size charge corrections, 39 runs: 1 to 4 s each on 4 vCPUs (AMD EPYC), summing to 97 s.", "Its runs, timed or not, include those on the perfect crystal, and the semilocal search for the defect's structures."]}}